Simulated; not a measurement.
{"formula": "Ba2Cu4SnSb3", "space_group": "P-4m2", "property": "orbital make-up of the electronic states", "method": {"name": "r²SCAN, with Löwdin's projections of the states", "program": "our DFT code", "known_error": "In our tests on 61 crystals, our DFT code and VASP agreed within 0.05 eV on a centre and 1 point on a share nine times in ten, but another choice of orbitals often changes a share by 10 to 60% of itself, and typically moves a centre by 0.1 eV, or by 0.3 for an early metal's d and 0.7 for a metal's p."}, "notes": ["Our DFT code projects the states on free atoms' orbitals, made orthogonal by Löwdin's method, and our own script averages over energy, so counts and shares are approximate.", "A shell's centre is the mean energy of the middle 80% of its filled states, over all its element's atoms, and its marks are the means around their 10% and 90% points. Its count includes its share of the bonds, so a formally empty shell has one too.", "Energies are from the Fermi level, and states are counted down to −12 eV, or −17 for Ba 5p, Sn 5s, Sn 5p, Sb 5s and Sb 5p. A shell may have gaps between its marks, so its centre is a mean and needn't be a level. Weight in a distant band can pull a mark far out, and the centre too.", "Densities of states are of both spins, and are converged to about 5%, except beside narrow peaks and in dips. Those at the Fermi level are averaged over about 0.1 eV, so beside a steep edge they take in its tail.", "The rest of the states lies in shells that aren't named, such as most elements' outer s, or in no orbital, as between the atoms. Most metals' empty p shells aren't projected on, so their neighbours' counts and shares take in part of that weight.", "The empty d shell of Ba is projected on for the shares, and not for the counts.", "The d shell of Ba is wide enough to take in part of the neighbours' states, so its weight at the Fermi level can be too high.", "These states are calculated without spin–orbit coupling, which would split Ba 5p, Sb 5p and Sn 5p.", "The remaining notes are on the crystal's structure and ground state.", "r²SCAN puts grey tin, the reference for Sn, about 0.1 eV per atom too far below white tin, the metal (against the real difference in Mehl et al., arXiv:2010.07168). So a metal's formation energy can be about 0.1 eV too high for each Sn atom, as our fit to measured intermetallics also finds, with a wide scatter. That changes its energy above the hull only where elemental Sn is a competing phase."], "structure": {"cell": {"a": 4.655, "c": 10.863}, "sites": [["Ba", "2g", 0, 0.5, 0.2376], ["Cu", "1a", 0, 0, 0], ["Cu", "1b", 0.5, 0.5, 0], ["Cu", "2g", 0, 0.5, 0.6305], ["Sn", "1c", 0.5, 0.5, 0.5], ["Sb", "1d", 0, 0, 0.5], ["Sb", "2g", 0, 0.5, 0.875]], "relaxed_in": "r²SCAN", "starting_structure": "a calculated one from the Alexandria database"}, "values": {"filled_shells": {"Ba 5p": {"electrons_per_atom": 6.0, "centre_eV": -13.49, "lower_mark_eV": -13.7, "upper_mark_eV": -12.6}, "Cu 3d": {"electrons_per_atom": 9.8, "centre_eV": -2.94, "lower_mark_eV": -3.7, "upper_mark_eV": -2.0}, "Sn 5s": {"electrons_per_atom": 1.7, "centre_eV": -6.98, "lower_mark_eV": -9.5, "upper_mark_eV": -1.8}, "Sn 5p": {"electrons_per_atom": 3.1, "centre_eV": -2.76, "lower_mark_eV": null, "upper_mark_eV": -0.5}, "Sb 5s": {"electrons_per_atom": 1.7, "centre_eV": -9.45, "lower_mark_eV": -10.7, "upper_mark_eV": -4.8}, "Sb 5p": {"electrons_per_atom": 4.2, "centre_eV": -2.82, "lower_mark_eV": -5.3, "upper_mark_eV": -0.6}}, "states_at_the_fermi_level_per_eV_per_atom": 0.31, "mean_states_per_eV_per_atom_in_ranges_from_the_fermi_level": {"−1.5 to 0 eV": 0.54, "−0.3 to 0 eV": 0.34, "0 to 0.3 eV": 0.26, "0 to 1.5 eV": 0.19}, "shares_at_the_fermi_level_percent": {"Sb 5p": 39, "Cu 3d": 17, "Ba 5d": 17, "Sn 5p": 16, "Sb 5s": 3, "Sn 5s": 1, "the rest": 9}, "states_at_the_fermi_level_per_eV_per_atom_of_its_element": {"Ba 5d": 0.26, "Cu 3d": 0.13, "Sn 5s": 0.02, "Sn 5p": 0.48, "Sb 5s": 0.026, "Sb 5p": 0.4}}, "ground_state": {"method": "r²SCAN", "program": "our DFT code", "energy_above_hull_meV_per_atom": 5, "magnetic_order": "none"}, "notes_on_the_results": {"notes": ["Part of Sn 5p lies far down, among the s bands, which pull its lower mark down to −7.4 eV, so that isn't given as a value.", "Within 1.5 eV of the Fermi level the density of states, per eV and atom and averaged over about 0.1 eV, is highest (0.73) at −1.45 eV. Within 1.5 eV of the Fermi level it is lowest (0.091) at +1.20 eV."]}, "run_times": {"this_property": ["Our DFT code, r²SCAN single point with density of states, 2 runs (10 atoms, 256 k-points, 1,176-point k-mesh for the density of states): 42 to 49 s each on 16 vCPUs (AMD EPYC).", "Of these, the runs added for the analysis of the shells (methods run: r²SCAN) used 11 vCPU-minutes.", "Of these, the runs added for the analysis of the Fermi level (methods run: r²SCAN) used 13 vCPU-minutes.", "A calculation may also rest on runs that weren't added for it."]}}